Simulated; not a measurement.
{"formula": "Cu2HgSnTe3S", "space_group": "Cm", "property": "band gap", "method": {"name": "HSE06, without phonons or spin–orbit coupling, but for the values that name the coupling", "program": "dft", "known_error": "In our tests on 80 compounds of Cu or Ag, HSE06 missed the measured gap by 0.35 eV on average, and was usually too narrow."}, "notes": ["HSE06's band edges were sought on its k-mesh, at points where the ground state's bands lie at or near their edges, and where its own levels pointed to a narrower gap. So a place that symmetry doesn't fix is usually taken from those bands, and is only rough.", "The change that spin–orbit coupling makes to the gap is from HSE06 made self-consistent with it.", "Coordinates of k are in the reciprocal axes of the conventional cell.", "The remaining notes are on the crystal's structure and ground state.", "r²SCAN+rVV10 puts Cu's and Ag's filled d levels too high, so such a compound's gap is typically 0.6 to 1.1 eV too narrow, and can close."], "caution": "Some of these results are doubtful; see the notes after them.", "structure": {"cell": {"a": 8.547, "b": 8.579, "c": 7.306, "beta": 125.2}, "sites": [["Cu", "4b", 0, 0.2237, 0], ["Hg", "2a", 0.4779, 0, 0.4662], ["Sn", "2a", 0.0054, 0, 0.4664], ["Te", "2a", 0.6053, 0, 0.1852], ["Te", "4b", 0.1349, 0.2475, 0.765], ["S", "2a", 0.1013, 0, 0.203]], "relaxed_in": "r²SCAN+rVV10", "starting_structure": "a calculated one from the Open Quantum Materials Database"}, "values": {"band_gap_eV": 0.36, "gap_type": "indirect", "valence_top_at": "near k = (0, 0.06, 0)", "conduction_bottom_at": "zone-boundary point k = (1, 0, −0.5)", "least_direct_gap_eV": 0.43, "least_direct_gap_at": "Γ", "band_gap_with_spin_orbit_eV": 0.23, "least_direct_gap_with_spin_orbit_eV": 0.3}, "ground_state": {"method": "r²SCAN+rVV10", "program": "dft", "energy_above_hull_meV_per_atom": 35, "band_gap_eV": 0.0, "band_gap_with_spin_orbit_eV": 0.0, "magnetic_order": "none"}, "notes_on_the_results": {"notes": ["In so narrow a gap the coupling may have inverted the bands, which this calculation doesn't check."]}, "run_times": {"this_property": ["HSE06 single point with band energies, 4 runs (8 atoms): from 35 s (45 k-points, bands at 6 k-points) to 48 s (75 k-points, bands at 6 k-points) on 16 vCPUs (AMD EPYC), summing to 2.8 min.", "HSE06 single point, 2 runs (8 atoms): 64 s (45 k-points) and 92 s (75 k-points) on 16 vCPUs (AMD EPYC).", "HSE06+SOC single point with band energies, 5 runs (8 atoms, 45 k-points): from 2.9 min (bands at 2 k-points) to 4.5 min (bands at 17 k-points) on 32 vCPUs (AMD EPYC), summing to 17 min.", "Together these used 10 vCPU-hours."]}}